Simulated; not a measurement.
{"formula": "NiPtIrO6", "space_group": "P-31c", "property": "relaxed structure and formation energy", "method": {"name": "r²SCAN", "program": "our DFT code", "known_error": "On oxides and halides in our tests, it missed measured formation enthalpies by 0.07 eV per atom and volumes by 1% on average. Its competing phases and elements may have used any of our builds. Put on one zero, their energies agreed within 0.13 meV per atom in nine of ten, but about one magnetic run in fifty ended in another state."}, "notes": ["A learned potential took the relaxation's first steps, and DFT finished it. No distortion of lower symmetry was looked for, except any that an order of spins or orbitals brings, so the crystal may be unstable against one.", "The values with spin–orbit coupling rest on a further run, with no atom moved and the spins started along c. All the others leave it out. In our tests on six compounds, our DFT code and VASP differed by 0.01 eV per atom on average in the coupling's effect on the formation energy.", "The hull is built from a list of measured and predicted phases of these elements, in the same method. Most of those were relaxed by a learned potential and then loosely by DFT, which in a few left the potential's cell as it was.", "In our tests the cohesive energies of 22 transition metals missed by 0.4 eV per atom on average, and a compound carries its elements' errors in proportion.", "The states at the Fermi level are averaged over about 0.1 eV.", "Our list of phases has no other structure of this formula, so none was compared.", "Without a U, r²SCAN can turn an insulating oxide or halide with moments into a metal.", "The magnetic orders were compared without spin–orbit coupling, which is strong on Ir, and can change which is lowest.", "r²SCAN can give a metal moments that are too large, or that the real one lacks, and can choose the wrong order."], "caution": "Some of these results are doubtful; see the notes after them.", "values": {"formation_energy_eV_per_atom": -0.729, "energy_above_hull_meV_per_atom": 121, "cohesive_energy_eV_per_atom": 4.56, "band_gap_eV": 0.0, "states_at_fermi_level_per_eV_per_atom": 0.19, "unenhanced_sommerfeld_coefficient_mJ_per_K2_per_mol_of_atoms": 0.46, "density_g_per_cm3": 9.43, "volume_Å3_per_atom": 10.6, "magnetic_order": "ferrimagnetic", "kind_of_order_is_decided_in_this_method": false, "net_moment_μB_per_formula_unit": 1.0, "formation_energy_with_spin_orbit_eV_per_atom": -0.752, "band_gap_with_spin_orbit_eV": 0.0, "states_at_fermi_level_with_spin_orbit_per_eV_per_atom": 0.33, "dimensions_of_bonding": 3, "is_polar": false, "nearest_neighbours_Å": {"Ir–O": 1.94, "Pt–O": 1.99, "Ni–O": 2.06}, "neighbours": {"Ni": "6 O at 2.06 Å [NiO₆ octahedron, angles 85 to 95°]", "Pt": "6 O at 1.99 Å [PtO₆ octahedron, angles 82 to 94°]", "Ir": "6 O at 1.94 Å [IrO₆ octahedron, angles 85 to 93°]", "O": "1 Ir at 1.94 Å, 1 Pt at 1.99 Å and 1 Ni at 2.06 Å"}, "shortest_distances_of_other_pairs_Å": {"Pt–Ir": 2.93, "Ni–Pt": 3.63, "Ni–Ir": 3.63}, "lowest_mixture_of_other_formulas": [{"formula": "NiIr2O6", "space_group": "P4_2/mnm", "share_of_atoms": 0.5, "formation_energy_eV_per_atom": -0.985, "structure_is_by_analogy": true}, {"formula": "PtO2", "space_group": "Pnnm", "share_of_atoms": 0.333, "formation_energy_eV_per_atom": -0.625, "structure_is_from": "the Materials Project"}, {"formula": "Ni2O3", "space_group": "R-3c", "share_of_atoms": 0.139, "formation_energy_eV_per_atom": -1.069, "structure_is_by_analogy": true}, {"formula": "O2", "space_group": "C2/m", "share_of_atoms": 0.028, "formation_energy_eV_per_atom": -0.028, "structure_is_from": "the Materials Project"}], "energy_above_that_mixture_meV_per_atom": 121}, "structure": {"cell": {"a": 5.076, "c": 8.552}, "sites": [["Ni", "2b", 0, 0, 0], ["Pt", "2c", "1/3", "2/3", 0.25], ["Ir", "2d", "2/3", "1/3", 0.25], ["O", "12i", 0.0077, 0.3507, 0.6261]], "relaxed_in": "r²SCAN", "before_relaxation": {"source": "a calculated one from the Alexandria database", "space_group": "P-31c", "cell": {"a": 5.16, "c": 8.767}, "sites": [["Ni", "2b", 0, 0, 0], ["Pt", "2c", "1/3", "2/3", 0.25], ["Ir", "2d", "2/3", "1/3", 0.25], ["O", "12i", 0.0072, 0.3507, 0.6284]]}}, "notes_on_the_results": {"notes": ["Through its 6 O, Ni shares corners with 6 Pt and 6 Ir. Through its 6 O, Pt shares edges with 3 Ir, and corners with 6 Ni. Through its 6 O, Ir shares edges with 3 Pt, and corners with 6 Ni.", "The formation energy is relative to ferromagnetic fcc Ni, fcc Pt, fcc Ir and O₂ molecules.", "The magnetic order is undecided, since the lowest states are too close to rank with confidence.", "The Ni and Ir ions lie on a symmetry axis and, by a rough count from the net moment, may have their d level partly filled, and no run started from a Jahn–Teller distortion that alternates from ion to ion. So r²SCAN could have missed a gap that needs such a distortion, or an order of the orbitals or charges.", "It has no gap, as the valence and conduction bands overlap, by at least 0.21 eV.", "With spin–orbit coupling it has no gap, as the valence and conduction bands, of both spins together, overlap by at least 0.05 eV. Without it there is none, as they overlap by at least 0.21 eV. The two overlaps come from different k-points, so a change in them needn't all be the coupling's."]}, "run_times": {"relaxation_and_ground_state": ["The learned potential PET-OMat, first guess at the structure, which DFT may not use (18 atoms): 7 s on 4 vCPUs (Intel Xeon).", "Our DFT code, r²SCAN single point, 2 runs (18 atoms): 26 s (48 k-points, spin-polarised) and 27 s (196 k-points, light settings) on 4 vCPUs (Intel Xeon).", "Our DFT code, r²SCAN single point, 27 runs (spin-polarised): from 5 s (18 atoms, 196 k-points, light settings) to 75 s (36 atoms, 96 k-points, light settings) on 16 vCPUs, summing to 11 min.", "Our DFT code, r²SCAN relaxation, 4 runs (spin-polarised): from 15 s (36 atoms, 54 k-points, 7 steps) to 76 s (36 atoms, 54 k-points, 6 steps) on 16 vCPUs, summing to 2.3 min.", "Our DFT code, r²SCAN single point with band energies, 5 runs (18 atoms, 600 k-points, spin-polarised): from 14 s (bands at 33 k-points) to 94 s (bands at 476 k-points) on 16 vCPUs, summing to 3.6 min.", "Our DFT code, r²SCAN single point with density of states (18 atoms, 144 k-points, 1,152-point k-mesh for the density of states, spin-polarised): 17 s on 16 vCPUs (Intel Xeon).", "Our DFT code, r²SCAN+SOC single point with density of states (18 atoms, 144 k-points, 1,152-point k-mesh for the density of states): 33 s on 16 vCPUs (AMD EPYC).", "Our DFT code, r²SCAN+SOC single point with band energies (18 atoms, 144 k-points, bands at 17 k-points): 16 s on 16 vCPUs (AMD EPYC).", "Together these used 4.8 vCPU-hours."]}}